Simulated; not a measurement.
{"formula": "VCr3", "space_group": "Fm-3m", "property": "optical response and colour of a metal", "method": {"name": "r²SCAN", "program": "dft", "known_error": "In our tests on 21 metals, its reflectance near 633 nm missed the measured one by 4 percentage points in the median, but by 19 to 28 in copper, TiN and AuAl₂, and in an earlier test by 38 in VN."}, "notes": ["The spectrum is that of independent particles, without local fields or spin–orbit coupling. The free electrons' damping isn't calculated, but taken as 0.1 eV. The transitions between bands are smeared by 0.1 eV, and their lifetimes, which would smooth peaks and dips, are left out.", "A reflectance is a flat surface's at normal incidence, and the colour is that of its mirror reflection in daylight. They and ε are means over polarisations. The film is free-standing and has that mean ε, and the sunlight is AM1.5G. The sphere is far smaller than the wavelength, and a value for a range is a mean over photon energy.", "These are the figures of the magnetic order that is given, and can change much with that order. The plasma energy and colour can be far off if the moments are false.", "The lowest plasmon is taken as the first energy at which ε₁ rises through zero with an ε₂ under 2, or under 5 if that zero is sharp. The strongest peak of energy loss can lie far higher. Over 8 eV ε₁ often grazes zero, so the plasmon can be many eV wide, and another zero could have counted. Its energy hasn't been tested against measurement.", "The remaining notes are on the crystal's structure and ground state.", "r²SCAN puts the magnetic metals Cr, Fe and Co too low in energy beside many of their compounds, so one that has been made can seem unstable, most of all where that element is among its competing phases.", "r²SCAN can give a metal moments that are too large, or that the real one lacks, and can choose the wrong order."], "values": {"unscreened_plasma_energy_of_free_electrons_eV": 5.13, "lowest_plasmon_eV": 10.15, "interband_onset_eV": null, "reflectance_percent": {"450 nm": 58, "550 nm": 57, "633 nm": 55, "650 nm": 54}, "permittivity_at_633_nm": {"ε1": 24, "ε2": 29}, "interband_ε2": {"0.5 eV": 44, "0.75 eV": 15, "1 eV": 3.3, "1.25 eV": 4.9, "1.5 eV": 9.9, "2 eV": 30, "3 eV": 29, "5 eV": 9.9}, "colour_CIELAB": {"L*": 80, "a*": 0, "b*": -1, "C*": 1}, "sunlight_absorbed_by_an_opaque_piece_percent": 45, "daylight_through_a_10_nm_film_percent": 13, "absorption_of_a_small_sphere_in_water_um2_per_um3": {"400 to 700 nm": 6.9, "700 to 1350 nm": 5.5}, "mean_interband_ε2_from_800_to_2500_nm": 12}, "structure": {"cell": {"a": 5.898}, "sites": [["V", "4a", 0, 0, 0], ["Cr", "4b", 0.5, 0.5, 0.5], ["Cr", "8c", 0.25, 0.25, 0.25]], "relaxed_in": "r²SCAN", "starting_structure": "a calculated one from the Alexandria database"}, "ground_state": {"method": "r²SCAN", "program": "dft", "energy_above_hull_meV_per_atom": 37, "magnetic_order": "ferrimagnetic"}, "notes_on_the_results": {"notes": ["The mean ε₁ first rises through zero at 1.09 eV, but with an ε₂ of 5.8 that is too damped to count as a plasmon. The lowest zero that is sharp, or has little loss, is the plasmon at 10.15 eV.", "Up to 8 eV, the mean ε₂ of the transitions between bands has local peaks of 32 at 2.2 eV and 4.1 at 7.6 eV. It is already over 1 at 0.3 eV, the lowest energy that is looked at, so no onset is given. A clear window, in which it stays under 1 just above the plasmon, is looked for only where the plasmon lies under 5 eV.", "Between 0.5 and 5 eV, a small sphere of it in water absorbs with its most prominent peak at 1.05 eV, where its cross-section for each volume is 20 μm² per μm³ and ε is −3.3 + 5.7i. By 5 eV that cross-section has risen further, to 30. The sphere's plasmon needs ε₁ near −3.5 and a small ε₂."]}, "run_times": {"this_property": ["r²SCAN single point with independent-particle optics (4 atoms, 16×16×16 k-mesh, 65 bands, k·p interpolation between the k-points, spin-polarised): 1.8 min on 4 vCPUs (Intel Xeon)."]}}